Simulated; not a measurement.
{"property": "binding energies and charge levels of a defect pair", "host": "silicon", "formula": "Si", "space_group": "Fd-3m", "defect": "Te on a site of Si next to Te on a site of Si", "symbol": "Te_Si–Te_Si", "method": "The defects' values and the gaps are calculated by DFT, and not measured. The main ones are the hybrid HSE06's, with r²SCAN's beside them where those were obtained. The program is the DFT code, a plane-wave PAW code, at 420 eV, with one mean-value k-point in each supercell. In every functional the cell is held at r²SCAN's lattice, and the host's sites and the distances between them are r²SCAN's. At each charge r²SCAN relaxed many starts in the small cell (sites, bonds made or broken, spins and random moves), and the best of those in the main cell. HSE06 then relaxed the best few at the charges that might be stable, with further starts where a carrier might settle on one atom. In the main cell the lowest states' energies add r²SCAN's change from that k-point to a 2×2×2 mesh. Charged cells have Kumagai and Oba's correction (Phys. Rev. B 89, 195205), by our own code, with the static permittivity. Band edges are the perfect crystal's in the same functional, a hybrid's from a coarse mesh plus r²SCAN's change to a fine one, and they aren't shifted to the measured gap. As a check of the size, r²SCAN's lowest structures were relaxed again in the large cell. There is no spin–orbit coupling, dispersion term or vibrational energy. Each run's spin is collinear and fixed. Open shells with no net spin were tried only on dangling bonds in a covalent crystal, or where some moments had turned over by themselves. Holes on separate anions were mostly tried only with parallel spins, so their net spin is undecided.", "known_error": "Against 60 measured levels of pairs, most of them in Si and none a deep one in an oxide, this method's HSE06 missed by 0.09 eV on average and by at most 0.42, so close levels or spins may be in the wrong order, and 14 of the 60 came out metastable or at or beyond a band's edge. Against 18 measured binding energies HSE06 missed by 0.21 eV on average and by at most 0.74, nearly always binding too strongly. Other functionals' values weren't checked against measurements. Levels in wide-gap oxides and nitrides are probably less sure, since they move with the share of exact exchange. The large cell moved about 95% of r²SCAN's levels and bindings by 0.09 eV or less, though it tends to move a layered host's further. Searching 61 defects again, with three times the random moves, found a lower state in HSE06 for 5 of them, by 0.2 to 0.5 eV, and at 7 of 183 stable charges.", "definitions": "The two parts are nearest neighbours of their kinds of site, and an interstitial lies beside its partner or on an atom beside it. A binding energy is the separate parts' energy less the pair's, so it's positive where they attract. At a fixed charge the parts share it in the cheapest way that their counted states allow, which may leave a hole (h⁺) or an electron (e⁻) to the crystal. At a given Fermi level each has its own stable charge, and electrons come and go at that level. A neutral defect is the lowest of its neutral state and its charged ones with their carriers given to the crystal, at the band's edge or self-trapped. Each charge has the lowest sites, shape and spin that were found for it, so a level may join states on unlike sites. Levels are thermodynamic. Stable charges, structures and unlabelled values are HSE06's. A level at or just beyond an edge is of a localised state, and may lie inside the real gap, above all where HSE06's is too narrow. Another functional's values are for the same charges, from its own valence band, and may lie outside its own gap. They're left out where no such state was obtained in it, or its lowest isn't counted. A state isn't counted if a carrier has over 30% of its weight spread on the far half of the atoms, so shallow, hydrogen-like levels are missing, and such a donor or acceptor shows as charged across the gap. Nor is one in which the host breaks down at an extreme charge, by joining its anions with more holes than the parts bring or by further atoms leaving their sites, though most that have a milder charge's shape do count, as do most pairs with v_O at +2. Such states weren't searched in full. A state's energy is its cell's less the perfect cell's, with its electrons exchanged at the valence band's top and no reservoir for its atoms. Its nearest atoms are in Å from its middle. An atom's moment is the spin in its share of the cell, which can be a neighbour's dangling bond's. A small v is a vacancy.", "notes_with_values_in_HSE06_unless_they_name_another_method": [], "band_gap_eV": {"HSE06": 1.14, "r2SCAN": 0.77}, "binding_energies": {"at_fixed_charge": [{"reaction": "Te_Si(+1) + Te_Si(+1) → Te_Si–Te_Si(+2)", "binding_eV": {"HSE06": 1.06, "r2SCAN": 0.82, "r2SCAN_in_the_large_cell": 0.84}}, {"reaction": "Te_Si(0) + Te_Si(+1) → Te_Si–Te_Si(+1)", "binding_eV": {"HSE06": 1.24, "r2SCAN": 1.01, "r2SCAN_in_the_large_cell": 1.01}}, {"reaction": "Te_Si(0) + Te_Si(0) → Te_Si–Te_Si(0)", "binding_eV": {"HSE06": 1.19, "r2SCAN": 0.97, "r2SCAN_in_the_large_cell": 0.97}}], "by_fermi_level_in_HSE06": [{"fermi_level": "the valence band's top", "reaction": "Te_Si(+2) + Te_Si(+2) + 2 e⁻ → Te_Si–Te_Si(+2)", "binding_eV": {"HSE06": -0.41}}, {"fermi_level": "mid-gap", "reaction": "Te_Si(+2) + Te_Si(+2) + 2 e⁻ → Te_Si–Te_Si(+2)", "binding_eV": {"HSE06": 0.73}}, {"fermi_level": "the conduction band's bottom", "reaction": "Te_Si(0) + Te_Si(0) → Te_Si–Te_Si(0)", "binding_eV": {"HSE06": 1.19}}], "between_neutral_defects_in_HSE06": {"binding_eV": {"HSE06": 1.19}, "with_their_carriers_in_the_crystal": []}}, "stable_charges_in_HSE06": [2, 1, 0], "charge_transition_levels": [{"transition": "(+2/+1)", "above_valence_band_eV": {"HSE06": 0.83, "r2SCAN": 0.48, "r2SCAN_in_the_large_cell": 0.49}, "below_conduction_band_in_HSE06_eV": 0.31}, {"transition": "(+1/0)", "above_valence_band_eV": {"HSE06": 1.06, "r2SCAN": 0.72, "r2SCAN_in_the_large_cell": 0.7}, "below_conduction_band_in_HSE06_eV": 0.09}], "parts_alone": {"Te_Si": {"stable_charges_in_HSE06": [2, 1, 0], "charge_transition_levels": [{"transition": "(+2/+1)", "above_valence_band_eV": {"HSE06": 0.74, "r2SCAN": 0.4, "r2SCAN_in_the_large_cell": 0.4}, "below_conduction_band_in_HSE06_eV": 0.41}, {"transition": "(+1/0)", "above_valence_band_eV": {"HSE06": 1.01, "r2SCAN": 0.68, "r2SCAN_in_the_large_cell": 0.66}, "below_conduction_band_in_HSE06_eV": 0.13}]}}, "states": [{"method": "HSE06, with r²SCAN's change to the finer mesh in its energy", "charge": 2, "stable_for_fermi_levels_eV": [0.0, 0.83], "net_spin_μB": 0, "structure": "One Te lies between the sites, with 6 Si at 2.54 to 3.21 Å. One Te lies on a 4-fold site of Si, with 3 Si at 2.57 Å. A 4-fold site of Si is empty, 1.02 Å from the Te and 2.37 Å from the Te. Those two atoms are 3.39 Å apart.", "energy_eV": {"HSE06": -12694.504}, "of_which_Kumagai_Oba_correction_eV": 0.624, "nearest_atoms": ["Te 0.85 -0.85 -0.85", "Te -1.11 1.11 1.11", "Si -1.29 -1.82 -1.82", "Si 1.82 -1.82 1.29", "Si 1.82 1.29 -1.82", "Si 0.34 2.61 2.61", "Si -2.61 2.61 -0.34", "Si -2.61 -0.34 2.61", "Si 3.08 -3.07 -0.25", "Si 0.25 -3.08 -3.08", "Si 3.08 -0.25 -3.08"]}, {"method": "HSE06, with r²SCAN's change to the finer mesh in its energy", "charge": 1, "stable_for_fermi_levels_eV": [0.83, 1.06], "net_spin_μB": 1, "structure": "One Te lies on a 4-fold site of Si, with 3 Si at 2.56 to 2.57 Å. One Te lies 0.95 Å from a 4-fold site of Si, with 6 Si at 2.56 to 3.26 Å. Those two atoms are 3.35 Å apart. Its largest moments, in μB, are 0.10 on Si and 0.10 on Si.", "energy_eV": {"HSE06": -12693.674}, "of_which_Kumagai_Oba_correction_eV": 0.224, "nearest_atoms": ["Te -0.96 0.98 0.96", "Te 0.96 -0.98 -0.96", "Si 1.99 1.14 -1.99", "Si -2.45 2.46 -0.51", "Si 0.51 2.46 2.45", "Si -2.45 -0.50 2.45", "Si 2.01 -1.99 1.16", "Si -1.15 -1.99 -2.01", "Si 0.41 -3.22 -3.23", "Si 3.23 -3.22 -0.41", "Si 3.23 -0.41 -3.23"]}, {"method": "HSE06, with r²SCAN's change to the finer mesh in its energy", "charge": 0, "stable_for_fermi_levels_eV": [1.06, 1.14], "net_spin_μB": 0, "structure": "One Te lies 0.91 Å from a 4-fold site of Si, with 6 Si at 2.57 to 3.29 Å. One Te lies on a 4-fold site of Si, with 3 Si at 2.56 to 2.57 Å. Those two atoms are 3.33 Å apart.", "energy_eV": {"HSE06": -12692.616}, "of_which_Kumagai_Oba_correction_eV": 0, "nearest_atoms": ["Te 0.96 -0.98 -0.96", "Te -0.96 0.98 0.96", "Si 0.54 2.44 2.44", "Si -2.44 2.44 -0.54", "Si -2.43 -0.52 2.43", "Si 2.01 1.12 -2.01", "Si -1.15 -2.01 -2.05", "Si 2.05 -2.01 1.15", "Si 3.25 -3.23 -0.43", "Si 0.43 -3.23 -3.25", "Si 3.25 -0.43 -3.25"]}], "search": {"charges_tried": [-2, -1, 0, 1, 2, 3, 4, 5, 6], "r2SCAN_relaxations_in_the_small_cell": 340, "r2SCAN_relaxations_in_the_main_cell": 18, "HSE06_relaxations": 6}, "host_crystal": {"lattice": "relaxed in r²SCAN", "primitive_cell_Å": ["0.0000 2.7221 -2.7221", "-2.7221 -2.7221 0.0000", "0.0000 2.7221 2.7221"], "atoms_Å": ["Si -2.0415 0.6805 -2.0416", "Si -0.6805 2.0416 2.0416"], "static_permittivity_in_r2SCAN_xx_yy_zz": [11.7, 11.7, 11.7], "supercells": {"small": {"atoms": 64, "nearest_image_Å": 10.9}, "main": {"atoms": 216, "nearest_image_Å": 16.3, "matrix": [[-3, -6, -3], [-3, 0, 3], [-3, 0, -3]], "k_point": [0.23, -0.23, -0.25]}, "large": {"atoms": 512, "nearest_image_Å": 21.8}}}, "run_times": ["search of many r²SCAN relaxations, four at a time, in the small cell, 11 runs (64 atoms): 254 to 953 s each on 16 vCPUs (AMD EPYC).", "r²SCAN relaxation, in the main cell, 19 runs: 70 to 1,004 s each on 8 vCPUs (AMD EPYC).", "HSE06 band edges, in the primitive cell (2 atoms): 7 s on 32 vCPUs (AMD EPYC).", "r²SCAN band edges, in the primitive cell, 2 runs (2 atoms): 6 to 14 s each on 32 vCPUs (AMD EPYC).", "HSE06 relaxation, in the main cell, 7 runs: 7 to 19 s each on one H100.", "r²SCAN single point, in the main cell on 2×2×2 k-points, 7 runs: 87 to 334 s each on 16 vCPUs (AMD EPYC).", "r²SCAN single point, in the main cell, 3 runs: 57 to 135 s each on 8 vCPUs (AMD EPYC).", "r²SCAN relaxation, in the large cell: 113 s on 32 vCPUs (AMD EPYC).", "r²SCAN relaxation, in the large cell, 3 runs: 10 to 16 s each on one H100."]}